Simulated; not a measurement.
{"formula": "Ca2PbO4", "space_group": "Pbam", "property": "electronic permittivity and Born charges", "method": {"name": "HSE06 perturbation theory, with the ions held, on the structure from r²SCAN", "program": "dft", "known_error": "In our tests of HSE06 on 19 crystals without moments, the electronic permittivity was typically 2% from the measured one, and at worst 35% too low."}, "notes": ["The indices and the reflectance, at normal incidence, hold well below the gap and above the vibrations, and the polarisability is by Clausius and Mossotti's relation. A single permittivity is a mean over directions, and the single index and the reflectance follow from the mean electronic permittivity. The principal indices are listed lowest first, and the birefringence is their spread.", "Tensors have x along a and y in the plane of a and b, and a Born tensor is that of the atom at its site's listed position, with a row for each direction of the field. An element's sites are numbered in the structure's order.", "The structure's stability wasn't tested in HSE06.", "The values leave out spin–orbit coupling.", "The remaining notes are on the crystal's structure and ground state.", "The gap in r²SCAN is typically 20 to 30% too narrow, by our tests."], "values": {"electronic_permittivity": 3.99, "refractive_index": 2.0, "principal_refractive_indices": [1.945, 1.994, 2.051], "birefringence": 0.106, "reflectance_below_the_gap": 0.111, "electronic_polarisability_Å3_per_formula_unit": 11.5, "electronic_permittivity_tensor": [[3.78, 0, 0], [0, 3.98, 0], [0, 0, 4.21]], "born_charges_e": [{"site": "Ca", "mean": 2.41, "tensor": [[2.71, 0.07, 0], [0.47, 2.34, 0], [0, 0, 2.17]]}, {"site": "Pb", "mean": 3.94, "tensor": [[3.1, -0.03, 0], [0.05, 3.69, 0], [0, 0, 5.04]]}, {"site": "O1", "mean": -2.28, "tensor": [[-2.33, -0.28, 0], [-0.3, -1.97, 0], [0, 0, -2.55]]}, {"site": "O2", "mean": -2.1, "tensor": [[-1.94, 0.11, 0], [0.13, -2.21, 0], [0, 0, -2.15]]}]}, "structure": {"cell": {"a": 5.833, "b": 9.781, "c": 3.387}, "sites": [["Ca", "4g", 0.0723, 0.3184, 0], ["Pb", "2b", 0, 0, 0.5], ["O", "4g", 0.2397, 0.0479, 0], ["O", "4h", 0.1399, 0.7995, 0.5]], "relaxed_in": "r²SCAN", "starting_structure": "a measured one from the Crystallography Open Database"}, "ground_state": {"method": "r²SCAN", "program": "dft", "energy_above_hull_meV_per_atom": 0, "magnetic_order": "none"}, "run_times": {"this_property": ["HSE06 single point (14 atoms, 24 k-points): 7 s on 16 vCPUs (AMD EPYC).", "HSE06 DFPT permittivity and Born charges with their ground state (14 atoms, 24 k-points, further k-points of its own for the field's response): 49 s on 16 vCPUs (AMD EPYC).", "Together these used 15 vCPU-minutes."]}}